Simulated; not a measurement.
{"step": "Co(Me-amd)2* + O* → Co(CH3NC(CH3)NCH2)(Me-amd)* + OH*", "abbreviations": {"Me-amd": "N,N'-dimethylacetamidinate, C4H9N2"}, "face": "Co(0001)", "about": "Part of a network of reactions for the thermal atomic layer deposition of Co on itself. The slab was cut from the crystal at rev-vdW-DF2's lattice (a = 2.478, c = 4.003 Å), and is 6.0 Å thick, with its lowest 50% of atoms held. It's a magnet in rev-vdW-DF2, with up to 1.7 μB on an atom, and the learned potentials that proposed its structures take no spin. In rev-vdW-DF2's tests of this slab with Cl, CO and an adatom, a finer k-mesh than the energies' moved an energy of adsorption by up to 0.02 eV (1.2%), a wider cell (where the site was the same) by 0.01 eV (0.7%), and more held layers by 0.02 eV (0.9%), where the percentages are of those energies' mean size. r²SCAN+rVV10 makes the clean slab a stronger magnet than rev-vdW-DF2 does (1.80 μB an atom against 1.67), and can stand apart on it: counted from CH₄ and H₂, it puts a C atom 0.67 eV higher, against at most 0.13 on the pure metals without spin.", "method": "Plane-wave PAW DFT in our DFT code. rev-vdW-DF2 made the structures and vibrations, from starts that learned potentials proposed, and r²SCAN+rVV10, optB88-vdW and RPBE are single points on those structures. optB88-vdW is close kin to rev-vdW-DF2, so their agreement shows little, and RPBE has no dispersion, so it binds large fragments too weakly. A star marks what is adsorbed. Each fragment is alone in its cell on a clean face, where a film that grows is crowded and rough. Energies are electronic, with no zero-point energy unless they say so. The slab is Co100, with its lowest 50 atoms held, in a cell of 1.33 nm² by 22.5 Å, with a dipole correction. Its k-mesh is 2×2 shifted for structures and 2×2 shifted for energies, which are extrapolated from a Gaussian smearing of 0.2 eV. Each energy had a search for lower electronic states. rev-vdW-DF2's also tested for a magnet, and the other methods have spin only where it found one. Wavenumbers are with the slab held still, so by the reduced mass the stretch of a bond to one of its atoms is too low, by up to about half where that atom is much the lighter. Reactants and products are each at their lowest found, and apart, from runs that aren't among those timed here. For a metal complex that any cycle doses, a whole silane, H2, O2, O3 and N2O, that is only among the forms in which it lands from the gas. Atoms count as bonded within 1.22 times the sum of their covalent radii plus 0.1 Å, and hollows of different stacking aren't told apart.", "search": "The learned potential PET-MAD began 18 scans and 40 guesses with the bonds half made, and refined the lowest, which it also tried at 24 other places. Another learned potential climbed from 32 copies of the lowest tops. DFT tried 3 of the lowest paths, and a lower one may exist. Moves between sites and conformers are taken to be faster than the step. One calculator jumped between all these structures, which is the likely cause of any warning on its trajectory's energy.", "known_errors": ["Against 15 barriers of small molecules on Ru, Rh, Ir and NiAl, derived from measurements (three are those of functionals that match molecular beams, one of them RPBE), the mean absolute error was 0.41 eV (46% of the mean size) in rev-vdW-DF2, 0.50 (55%) in r²SCAN+rVV10, 0.35 (39%) in optB88-vdW and 0.16 (18%) in RPBE. On average rev-vdW-DF2 put the 7 from the gas 0.56 eV (77%) too low, the 5 splittings on the surface 0.29 eV (31%) too low and the 3 recombinations 0.28 eV (22%) too high. In rev-vdW-DF2, 29 differences between them of over 0.2 eV (0.87 on average) were 58% off, and 86% had the right sign. So rev-vdW-DF2 missed our pass mark (0.2 eV and 25%, with differences under 50% off and 85% right in sign). RPBE met it. Trends between faces are barely tested. No measured case had a halogen, a precursor or a large ligand, or was on Mo or a silicide.", "In all 26 whole reactions that were checked against tabulated enthalpies (of metal halides, carbonyls and RuO₄), all four methods put the way from the gaseous precursor to the film too far uphill, by a mean 1.6 to 1.9 eV a molecule (47% to 57% of the mean size). Their spread doesn't show this error, and how it's shared among the steps is unknown.", "A random 162 steps were searched again on PET-MAD alone, about three times as hard and from another seed. In rev-vdW-DF2 its top was over 0.1 eV lower (about 14% of a typical barrier) in 24, and that much higher in 11. Only 10 of the lower ones were converged saddles that lead to the products, and those were at most 0.5 eV lower.", "As a test of the program alone, VASP made r²SCAN+rVV10 single points on the same structures for 1099 steps of smaller fragments without spin. Its barriers differed from our DFT code's by a mean 0.004 eV (0.6% of their mean size), and by at most 0.03."], "outcome": "The top is a saddle that was converged on DFT's forces, with a negative curvature along its mode. DFT relaxations from its two sides gave the structures before and after it. Those could stop at 0.05 eV/Å, so either may be a shelf and no true minimum.", "top_above_the_reactants_eV": {"rev-vdW-DF2": 1.15, "r²SCAN+rVV10": 1.0, "optB88-vdW": 1.15, "RPBE": 1.0, "range": "0.15 eV, 14% of their mean size (0.15 eV without RPBE)"}, "reaction_energy_eV": {"rev-vdW-DF2": 0.25, "r²SCAN+rVV10": 0.26, "optB88-vdW": 0.35, "RPBE": 0.57, "range": "0.32 eV, 90% of their mean size (0.10 eV without RPBE)", "signs": "agree"}, "rates": {"about": "By transition-state theory, at kT/h over the highest in free energy of the top and the two sides, with no tunnelling, diffusion or count of equivalent paths. Where two fragments meet, a constant is per site, and is to be multiplied by both coverages. The adsorbate's atoms vibrate harmonically on a rigid slab, with imaginary modes and those under 50 cm⁻¹ raised to that, which understates the entropy of what is loosely bound.", "°C": [200, 300, 400], "forward": {"rev-vdW-DF2_zero_point_change_to_the_top_eV": -0.15, "rev-vdW-DF2_prefactor_over_the_top_at_300_°C_per_s": "2.0e+13", "log10_rate_constant_per_s": {"rev-vdW-DF2": [2.7, 4.6, 5.9], "r²SCAN+rVV10": [4.2, 5.8, 7.0], "optB88-vdW": [2.6, 4.5, 5.9], "RPBE": [4.2, 5.9, 7.0], "range": [1.6, 1.4, 1.1], "range_without_RPBE": [1.6, 1.3, 1.1]}}, "backward": {"rev-vdW-DF2_zero_point_change_to_the_top_eV": -0.08, "rev-vdW-DF2_prefactor_over_the_top_at_300_°C_per_s": "3.3e+13", "log10_rate_constant_per_s": {"rev-vdW-DF2": [4.9, 6.4, 7.5], "r²SCAN+rVV10": [6.4, 7.7, 8.6], "optB88-vdW": [5.8, 7.2, 8.2], "RPBE": [9.8, 10.4, 10.9], "range": [4.9, 4.0, 3.4], "range_without_RPBE": [1.5, 1.3, 1.1]}}}, "in_rev-vdW-DF2": {"apart": {"Co(Me-amd)2*": "Co to 3 Co; N to 1 Co (×4); C to 1 Co (×2)", "O*": "O to 3 Co", "Co(CH3NC(CH3)NCH2)(Me-amd)*": "Co to 2 Co; C to 1 Co (×3); N to 1 Co (×4)", "OH*": "O to 3 Co"}, "along_the_path": {"before": {"eV_against_the_top_on_the_structures_mesh": -1.01, "parting_C13–H14_Å": 1.1, "forming_H14–O32_Å": 2.42, "bonded": "Co to 3 Co; N to 1 Co (×3); O to 3 Co"}, "top": {"eV_against_the_top_on_the_structures_mesh": 0.0, "parting_C13–H14_Å": 1.47, "forming_H14–O32_Å": 1.14, "bonded": "Co to 3 Co; N to 1 Co (×3); C to 1 Co; O to 3 Co"}, "after": {"eV_against_the_top_on_the_structures_mesh": -0.17, "parting_C13–H14_Å": 2.27, "forming_H14–O32_Å": 0.97, "bonded": "Co to 3 Co; N to 1 Co (×3); C to 1 Co; O to 3 Co"}}, "at_the_top": {"bonds_to_the_slab_Å": {"Co1–Co(s)": [2.41, 2.62, 2.72], "N6–Co(s)": [1.93], "C7–Co(s)": [2.16], "N21–Co(s)": [2.04], "N27–Co(s)": [2.06], "O32–Co(s)": [1.94, 1.95, 1.96]}, "own_bonds_Å": {"Co1–N6": 1.92, "C2–N6": 1.47, "N6–C7": 1.46, "C7–C8": 1.51, "Co1–N12": 1.88, "C7–N12": 1.4, "N12–C13": 1.36, "Co1–N21": 1.95, "C17–N21": 1.47, "Co1–C22": 2.04, "N21–C22": 1.37, "C22–C23": 1.5, "Co1–N27": 2.03, "C22–N27": 1.37, "N27–C28": 1.47}, "bader_charge_e": -1.23, "bader_charges_e": {"Co1": 0.71, "C2": 0.31, "N6": -0.98, "C7": 0.53, "C8": 0.01, "N12": -1.08, "C13": 0.3, "C17": 0.3, "N21": -1.06, "C22": 0.76, "C23": 0.02, "N27": -1.05, "C28": 0.31, "O32": -1.06}, "work_function_eV": {"clean": 5.22, "with_it": 3.5}, "d_band_centre_of_the_bonded_atoms_when_clean_eV": -1.39, "moment_of_the_cell_μB": {"clean": 165.6, "with_it": 164.78}, "largest_move_of_a_slab_atom_Å": 0.17, "wavenumbers_cm-1": "1083i 58 70 79 86 99 131 153 163 170 179 188 198 218 229 247 250 261 271 287 290 309 328 339 353 356 380 385 390 407 443 490 515 524 540 563 572 579 617 740 754 863 920 955 988 995 1015 1028 1076 1079 1083 1088 1095 1113 1119 1123 1144 1161 1219 1256 1319 1337 1341 1360 1377 1386 1391 1394 1405 1407 1412 1420 1423 1428 1431 1437 1444 1446 1452 2876 2886 2887 2897 2928 2942 2948 2965 2970 2973 2974 2981 3010 3012 3036 3071 3095", "structure_Å": "Co1 0.00 0.00 2.11; C2 -2.77 -0.69 2.95; H3 -2.43 -0.76 4.00; H4 -3.59 -1.41 2.79; H5 -3.17 0.31 2.75; N6 -1.66 -0.97 2.02; C7 -0.97 -2.24 2.21; C8 -1.62 -3.35 3.01; H9 -1.66 -3.10 4.09; H10 -1.06 -4.29 2.89; H11 -2.64 -3.54 2.65; N12 0.30 -1.79 2.59; C13 1.21 -2.56 3.24; H14 1.73 -3.51 2.25; H15 0.81 -3.32 3.92; H16 2.11 -2.04 3.58; C17 -1.56 2.52 2.86; H18 -1.71 2.10 3.87; H19 -1.40 3.61 2.94; H20 -2.48 2.37 2.28; N21 -0.44 1.90 2.15; C22 0.72 1.76 2.86; C23 0.94 2.42 4.18; H24 0.17 2.17 4.92; H25 1.92 2.18 4.60; H26 0.90 3.52 4.02; N27 1.70 1.11 2.14; C28 2.87 0.64 2.90; H29 3.35 -0.17 2.33; H30 2.59 0.25 3.89; H31 3.61 1.45 3.01; O32 1.97 -4.10 1.31; Co(s) -1.77 -0.59 0.13; Co(s) 0.79 -0.61 -0.08; Co(s) -0.52 1.64 0.13; Co(s) -0.56 -2.72 0.15; Co(s) 2.00 1.53 0.15; Co(s) 0.70 -4.90 0.08; Co(s) 3.27 -4.89 0.07; Co(s) 2.01 -2.69 -0.03"}}, "notes": ["Whatever has over nine atoms other than H is in a wider cell than the rest. Each energy is taken against its own cell's clean slab."], "doubts": ["Some of these results are doubtful; see the notes after them."], "notes_on_the_results": {"doubts": ["Co(Me-amd)2* changes the cell's moment by -1.3 μB in rev-vdW-DF2, but by +1.2 in r²SCAN+rVV10, so their magnetic states may differ.", "Co(CH3NC(CH3)NCH2)(Me-amd)* changes the cell's moment by -2.3 μB in rev-vdW-DF2, but by +1.3 in r²SCAN+rVV10, so their magnetic states may differ.", "The top changes the cell's moment by -0.8 μB in rev-vdW-DF2, but by +1.8 in r²SCAN+rVV10, so their magnetic states may differ."]}, "run_times": ["a search for a fragment's poses with the learned potential PET-MAD (131 atoms): 2,868 s on 16 vCPUs (AMD EPYC).", "a search for a step's saddles with the learned potential PET-MAD (132 atoms): 3,182 s on 16 vCPUs (Intel Xeon).", "rev-vdW-DF2 search for a saddle and its ends in our DFT code, with the learned potential PET-MAD choosing the steps, 2 runs (132 atoms): 4,493 to 4,914 s each on 16 vCPUs (AMD EPYC, Intel Xeon).", "rev-vdW-DF2 relaxation of a slab in our DFT code (100 atoms): 225 s on 16 vCPUs (AMD EPYC).", "rev-vdW-DF2 single point on a slab in our DFT code, with a search for lower electronic states, 3 runs (100 to 132 atoms): 259 to 645 s each on 16 vCPUs (AMD EPYC, Intel Xeon).", "r²SCAN+rVV10 single point on a slab in our DFT code, with a search for lower electronic states, 2 runs (100 to 132 atoms): 455 to 1,315 s each on 16 vCPUs (AMD EPYC, Intel Xeon).", "optB88-vdW single point on a slab in our DFT code, with a search for lower electronic states, 2 runs (100 to 132 atoms): 285 to 698 s each on 16 vCPUs (AMD EPYC, Intel Xeon).", "RPBE single point on a slab in our DFT code, with a search for lower electronic states, 2 runs (100 to 132 atoms): 281 to 490 s each on 16 vCPUs (AMD EPYC, Intel Xeon).", "searches for saddles and their ends with a learned potential, and not DFT (132 atoms): 20 s on one shared H100.", "rev-vdW-DF2 force constants of an adsorbate by finite differences in our DFT code, 6 runs (132 atoms): 1,848 to 3,673 s each on 16 vCPUs (AMD EPYC, Intel Xeon)."]}